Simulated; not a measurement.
{"formula": "Rb2InBr5", "space_group": "I4mm", "property": "electric field gradients and quadrupole couplings", "method": {"name": "r²SCAN+rVV10", "program": "dft", "known_error": "In our tests on 74 crystals, 83 quadrupole couplings of various elements lay typically 10% from the measured ones, and within 25% four times in five, though small ones can be far off."}, "notes": ["The gradients are for atoms at rest. Vzz is the tensor's principal value of largest size. A coupling is the size of eQVzz/h, for the isotope's tabulated quadrupole moment Q (Stone, IAEA, INDC(NDS)-0833, 2021). A site's number counts its element's sites in the structure's order.", "Spin–orbit coupling is left out, which can move the gradients at and beside In. In our tests it moved some heavy elements' by next to nothing, and Bi's in Bi₂Se₃ by over half.", "The remaining notes are on the crystal's structure and ground state.", "The gap of a halide in r²SCAN+rVV10 is typically 25 to 35% too narrow, by our tests."], "values": {"sites": {"Rb": {"Vzz_1e21_V_per_m2": 0.92, "asymmetry": 0.43, "isotope": "87Rb", "quadrupole_coupling_size_MHz": 2.97, "highest_NQR_line_MHz": 1.53}, "In": {"Vzz_1e21_V_per_m2": 4.14, "asymmetry": 0.0, "isotope": "115In", "quadrupole_coupling_size_MHz": 77.3, "highest_NQR_line_MHz": 12.9}, "Br1": {"Vzz_1e21_V_per_m2": 30.4, "asymmetry": 0.0, "Vzz_axis": "along c (towards a neighbouring In)", "isotope": "79Br", "quadrupole_coupling_size_MHz": 227, "highest_NQR_line_MHz": 114}, "Br2": {"Vzz_1e21_V_per_m2": 23.9, "asymmetry": 0.18, "Vzz_axis": "towards a neighbouring In", "isotope": "79Br", "quadrupole_coupling_size_MHz": 179, "highest_NQR_line_MHz": 89.8}}}, "structure": {"cell": {"a": 7.907, "c": 9.653}, "sites": [["Rb", "4b", 0, 0.5, 0], ["In", "2a", 0, 0, 0.2066], ["Br", "2a", 0, 0, 0.9462], ["Br", "8c", 0.2313, 0.2313, 0.2581]], "relaxed_in": "r²SCAN+rVV10", "starting_structure": "a calculated one from the Alexandria database"}, "ground_state": {"method": "r²SCAN+rVV10", "program": "dft", "energy_above_hull_meV_per_atom": 49, "magnetic_order": "none"}, "notes_on_the_results": {"notes": ["By Löwdin's projections, Br1's p orbital along the axis of Vzz holds 1.62 electrons, and the two across it 1.92 each on average; Br2's p orbital along the axis of Vzz holds 1.66 electrons, and the two across it 1.93 each on average. These counts move charge from anions to cations, so they compare only between sites with like neighbours, and to about 0.03 electron. In our tests such counts followed large changes of a gradient, but not always those of about 10%."]}, "run_times": {"this_property": ["r²SCAN+rVV10 single point with electric field gradients (8 atoms, 5×5×5 k-mesh): 24 s on 4 vCPUs (Intel Xeon).", "r²SCAN+rVV10 single point (8 atoms, 5×5×5 k-mesh): 28 s on 4 vCPUs (Intel Xeon).", "Together these used 3.5 vCPU-minutes."]}}